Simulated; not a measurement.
{"title": "Ligand swap with a co-reactant, on α-cristobalite SiO₂(101) with 4.9 single silanols per nm²: first WF₆ binds at O–H and loses F as HF; and in this step AlEt₃ monomer swaps Et for the grafted group's F", "sort": "ligand swap with a co-reactant", "process": "Steps of this sort occur in a co-reactant's half-cycle of atomic layer deposition. These molecules and this surface are one of many combinations that were calculated for comparison, and need not be a working process.", "equation": "O–WF₅* + AlEt₃ → O–WEtF₄* + AlEt₂F", "notation": "A star marks what is bound to the surface. The atoms before a grafted atom count the surface's hydrogens that its ligands have taken, and it may be bonded to more. Et is ethyl. AlEt₃ arrives as a monomer. Such compounds can form dimers or chains, and the energies leave out what it takes to part those.", "surface": "α-cristobalite SiO₂(101) with 4.9 single silanols per nm², carrying the product of O–H* + WF₆ → O–WF₅* + HF. Its W atom is bonded to one O of the face's own", "molecules": ["WF₆, tungsten hexafluoride", "AlEt₃, triethylaluminium"], "series": [{"series": "on α-cristobalite SiO₂(101) with 4.9 single silanols per nm²: first MF₆ binds at O–H and loses F as HF; and in this step AlEt₃ monomer swaps Et for the grafted group's F", "what_changes": "the central atom M", "here": "W"}, {"series": "on α-cristobalite SiO₂(101) with 4.9 single silanols per nm²: first WF₆ binds at O–H and loses F as HF; and in this step a molecule swaps Et for the grafted group's F", "what_changes": "the molecule", "here": "AlEt₃ monomer"}], "method": {"slab": "The slab was cut from the bulk crystal, with two sheets of tetrahedra. Its lowest layers are held at the bulk's places, and their cut bonds are capped with H. Its top was annealed with the learned potential PET-MAD-S 1.6, and r²SCAN+rVV10 then chose among several forms. The cell has r²SCAN+rVV10's own lattice constants. For this record DFT relaxed all but the 40 held atoms of the slab's 117 (WSi₃₂H₁₅O₆₄F₅), in a periodic cell of 12.86 by 12.86 Å at 99° (1.63 nm²) that is 27.5 Å high.", "dft": "Plane-wave PAW DFT in our DFT code, with a cutoff of 570 eV (around which the plane waves fade out), the Γ point alone, Gaussian smearing of 0.01 eV and a dipole correction. Each gas is one molecule in a box, at the same cutoff. Structures were converged on r²SCAN+rVV10's own forces, to 0.03 eV/Å unless a doubt says otherwise, by our optimiser, in which a learned potential only chooses the next point. Each energy is then a single point with a search for lower electronic states, magnetic ones included. The values in HSE06-D3(BJ), rev-vdW-DF2 and RPBE are such single points on r²SCAN+rVV10's structures, and not those methods' own minima or saddles. RPBE has no dispersion term, so can put a state that dispersion binds, as it does a large adsorbed molecule, far too high.", "search": "Paths were searched with the potential PET-MAD (PET-MAD-S 1.6, learned from r²SCAN without spin), with D3(BJ) added. From 4 choices of reacting atoms it relaxed 224 poses with the bonds half made, tried to climb from 32 of them to saddles, and drove the bonds from 20 other starts, and found 24 paths, repeats included. A second learned potential made 190 further searches for saddles and relaxed 200 poses of the adsorbed gas. The path that is given began as the second potential's proposal. 10 of the lowest paths were then tried in DFT. The record gives one that runs downhill from the gas if there is one, and otherwise the lowest, preferring those without side reactions. Each saddle has a negative curvature in DFT, and was followed down on both sides. A lower path, or another reaction altogether, may exist. Any barrier between the gas and the path's start wasn't searched for in DFT.", "clusters": "A value “on a cluster” is the slab's in HSE06-D3(BJ), plus the named method's less HSE06-D3(BJ)'s on C6H24AlF5O3Si2W, which is cut from each structure around the reacting atoms, with H on its 7 cut bonds. A gas is its own cluster. Those runs are our DFT code's, all-electron and scalar-relativistic, with the functionals in x2c-TZVPPall with added diffuse functions, and with no counterpoise correction. Whatever the cluster leaves out, such as most of a molecule's binding by dispersion, stays the hybrid's. As a test of the cut, the change from r²SCAN+rVV10 to HSE06-D3(BJ) in the barrier differs by 0.03 eV between cluster and slab, or 7% of that value.", "zero_point_terms": "They are harmonic, from the vibrations of 14 atoms at and around the reacting bonds, with all the others held. Each is for r²SCAN+rVV10's own states, and needn't suit a method whose value is between others. None is given for a value whose free molecule isn't wholly among those atoms.", "warnings": "The optimiser's points go through the program's interface for dynamics, which can warn of a trajectory's energy whenever the search jumps to an unrelated structure. A real change of electronic state at a given structure shows against its single point, and is then listed as a doubt."}, "known_errors": ["This sort of step hasn't been checked against measurements. Where 17 of our saddles' energies from the gas were set against experiments, mostly for small molecules on silicon and metals, r²SCAN+rVV10 was off by 0.38 eV on average (70% of their mean size), and too low in 16. On the same structures the error was 0.30 eV (55%) in rev-vdW-DF2, 0.28 eV (51%) in RPBE.", "In 97 random steps of this kind, searched with one potential, a second search with twice the tries found a path more than 0.1 eV lower, or one with no barrier, in 16, where barriers averaged 0.9 eV. Three slower ones hadn't ended, and neither search can find a mechanism that wasn't among its routes.", "On our structures, mostly of non-metals, VASP's single points repeated 133 of r²SCAN+rVV10's barriers to 0.008 eV on average (1% of their mean size), and 159 reaction energies to 0.012 eV (1%). A finer k-mesh moved such values by under 0.01 eV on average (under 1%), and by 0.17 eV at most.", "Energies are electronic ones, extrapolated to no smearing, with no zero-point, thermal or entropy terms and no spin–orbit coupling. They hold for this slab and coverage, and the slab's size wasn't varied for this case."], "reacting_bonds": {"site_and_mechanism": "through a ring of four atoms", "bonds_to_form": ["W112–C120", "Al118–F116"], "bonds_to_break": ["C120–Al118"], "bonds_free_to_break_or_stay": ["W112–F116"]}, "outcome": "One saddle was found on the path. The path's largest rise is from the path's end to the products apart.", "values": [{"quantity": "barrier", "definition": "The energy of the saddle less that of the adsorbed complex. The path itself starts 0.07 eV above the latter, and no barrier between those two was calculated.", "eV": {"r²SCAN+rVV10": 0.46, "HSE06-D3(BJ)": 0.63, "rev-vdW-DF2": 0.5, "RPBE": 1.02, "ωB97M-V on a cluster": 0.65}, "agreement": "The slab's 3 methods with dispersion span 0.17 eV, or 37% of r²SCAN+rVV10's value.", "zero_point_term_to_add_eV": {"r²SCAN+rVV10": 0.0}}, {"quantity": "saddle's energy from the gas", "definition": "The energy of the saddle less that of the reactants apart. It's negative where the saddle lies below the gas's level.", "eV": {"r²SCAN+rVV10": -0.82, "HSE06-D3(BJ)": -0.69, "rev-vdW-DF2": -0.59, "RPBE": 0.99, "ωB97M-V on a cluster": -0.69}, "agreement": "The slab's 3 methods with dispersion agree on the sign, and span 0.23 eV, or 28% of r²SCAN+rVV10's value. RPBE, without dispersion, has the opposite sign to r²SCAN+rVV10."}, {"quantity": "reverse barrier", "definition": "The energy of the saddle less that of the path's end.", "eV": {"r²SCAN+rVV10": 1.33, "HSE06-D3(BJ)": 1.35, "rev-vdW-DF2": 1.2, "RPBE": 1.15, "ωB97M-V on a cluster": 1.54}, "agreement": "The slab's 3 methods with dispersion span 0.15 eV, or 11% of r²SCAN+rVV10's value.", "zero_point_term_to_add_eV": {"r²SCAN+rVV10": -0.06}}, {"quantity": "largest rise", "definition": "Each method's own largest rise from one state to a later one, between the reactants and the products, among the states that it calculated. In r²SCAN+rVV10 it's from the path's end to the products apart.", "eV": {"r²SCAN+rVV10": 1.65, "HSE06-D3(BJ)": 1.49, "rev-vdW-DF2": 1.33, "RPBE": 1.02, "ωB97M-V on a cluster": 1.65}, "agreement": "The slab's 3 methods with dispersion span 0.32 eV, or 19% of r²SCAN+rVV10's value."}, {"quantity": "adsorption energy", "definition": "The energy of the adsorbed complex less that of the reactants apart. It's negative where the gas binds, before it reacts. Only places near the reacting sites were searched.", "eV": {"r²SCAN+rVV10": -1.27, "HSE06-D3(BJ)": -1.32, "rev-vdW-DF2": -1.09, "RPBE": -0.03, "ωB97M-V on a cluster": -1.33}, "agreement": "The slab's 3 methods with dispersion agree on the sign, and span 0.23 eV, or 18% of r²SCAN+rVV10's value."}, {"quantity": "reaction energy", "definition": "The energy of the products apart less that of the reactants apart. It's negative where the step releases energy. The surface after was relaxed from this path's end, and may not be in its lowest form.", "eV": {"r²SCAN+rVV10": -0.49, "HSE06-D3(BJ)": -0.54, "rev-vdW-DF2": -0.46, "RPBE": -0.22, "ωB97M-V on a cluster": -0.58}, "agreement": "The slab's 3 methods with dispersion agree on the sign, and span 0.08 eV, or 16% of r²SCAN+rVV10's value. RPBE, without dispersion, has the same sign as r²SCAN+rVV10."}, {"quantity": "reaction energy to the lowest product found", "definition": "The same equation's energy, to the lowest product of a separate search over sites and conformers, which a learned potential proposed and DFT relaxed. No path to that product was calculated. This case's series take this value. Its route or site, before it relaxed: through a ring of four atoms. In it W112 is bonded to O105, F116, F113, F117, F115 and C120; C120 is bonded to H124, H125, C119 and W112.", "eV": {"r²SCAN+rVV10": -0.61, "HSE06-D3(BJ)": -0.65, "rev-vdW-DF2": -0.58, "RPBE": -0.2}, "agreement": "The slab's 3 methods with dispersion agree on the sign, and span 0.07 eV, or 11% of r²SCAN+rVV10's value. RPBE, without dispersion, has the same sign as r²SCAN+rVV10."}, {"quantity": "reaction energy before anything leaves", "definition": "The energy of the path's end less that of the reactants apart.", "eV": {"r²SCAN+rVV10": -2.14, "HSE06-D3(BJ)": -2.04, "rev-vdW-DF2": -1.79, "RPBE": -0.16, "ωB97M-V on a cluster": -2.23}, "agreement": "The slab's 3 methods with dispersion agree on the sign, and span 0.35 eV, or 16% of r²SCAN+rVV10's value. RPBE, without dispersion, has the same sign as r²SCAN+rVV10."}, {"quantity": "desorption energy of what leaves", "definition": "The energy of the products apart less that of the path's end. It includes the surface's relaxation afterwards, and no barrier to it was searched for.", "eV": {"r²SCAN+rVV10": 1.65, "HSE06-D3(BJ)": 1.49, "rev-vdW-DF2": 1.33, "RPBE": -0.06, "ωB97M-V on a cluster": 1.65}, "agreement": "The slab's 3 methods with dispersion agree on the sign, and span 0.32 eV, or 19% of r²SCAN+rVV10's value. RPBE, without dispersion, has the opposite sign to r²SCAN+rVV10."}], "rate_constants": {"about": "log₁₀ of rates in s⁻¹ over one saddle at one site, by harmonic transition-state theory. Each takes its method's energies, and r²SCAN+rVV10's quantum vibrations of the atoms that the zero-point terms cover, with those under 50 cm⁻¹ raised to that. The spread is that of the methods with dispersion. It isn't the whole error, since tunnelling, other paths, anharmonic motion and the other atoms' entropy are left out. None is given where a barrier is too low for the theory, or from a molecule that the method binds by under 3kT. They haven't been checked against measurements, and aren't rates of growth or etching.", "tables": [{"of": "From the adsorbed complex over the saddle. The molecule can desorb instead, so this doesn't rank gases by how readily they react. The products lie above this saddle, so the whole step can be far slower.", "rates": [{"celsius": 100, "log10_per_second": {"r²SCAN+rVV10": 5.7, "HSE06-D3(BJ)": 3.3, "rev-vdW-DF2": 5.1, "RPBE": null, "ωB97M-V on a cluster": 3.1}, "spread_in_decades": 2.6}, {"celsius": 200, "log10_per_second": {"r²SCAN+rVV10": 7.0, "HSE06-D3(BJ)": 5.1, "rev-vdW-DF2": 6.5, "RPBE": null, "ωB97M-V on a cluster": 4.9}, "spread_in_decades": 2.1}, {"celsius": 300, "log10_per_second": {"r²SCAN+rVV10": 7.8, "HSE06-D3(BJ)": 6.3, "rev-vdW-DF2": 7.4, "RPBE": null, "ωB97M-V on a cluster": 6.1}, "spread_in_decades": 1.7}, {"celsius": 400, "log10_per_second": {"r²SCAN+rVV10": 8.4, "HSE06-D3(BJ)": 7.1, "rev-vdW-DF2": 8.1, "RPBE": null, "ωB97M-V on a cluster": 7.0}, "spread_in_decades": 1.4}]}, {"of": "Backwards from the path's end over the saddle. The molecule can desorb instead, so this doesn't rank gases by how readily they react.", "rates": [{"celsius": 100, "log10_per_second": {"r²SCAN+rVV10": -4.0, "HSE06-D3(BJ)": -4.3, "rev-vdW-DF2": -2.3, "RPBE": null, "ωB97M-V on a cluster": -6.9}, "spread_in_decades": 4.6}, {"celsius": 200, "log10_per_second": {"r²SCAN+rVV10": -0.3, "HSE06-D3(BJ)": -0.5, "rev-vdW-DF2": 1.1, "RPBE": null, "ωB97M-V on a cluster": -2.6}, "spread_in_decades": 3.7}, {"celsius": 300, "log10_per_second": {"r²SCAN+rVV10": 2.1, "HSE06-D3(BJ)": 1.9, "rev-vdW-DF2": 3.3, "RPBE": null, "ωB97M-V on a cluster": 0.2}, "spread_in_decades": 3.1}, {"celsius": 400, "log10_per_second": {"r²SCAN+rVV10": 3.8, "HSE06-D3(BJ)": 3.7, "rev-vdW-DF2": 4.8, "RPBE": null, "ωB97M-V on a cluster": 2.2}, "spread_in_decades": 2.6}]}]}, "notes": ["C120–Al118 parted between intermediate 1 and the path's end, along a rough scan that rose by 0.04 eV at most and stayed below the highest saddle.", "Where two minima follow each other on the path, the saddle between them wasn't located. They can differ in conformation or in bonding.", "HSE06-D3(BJ)'s values, and those on a cluster that build on them, are less sure, since the program warned of the surface after the step (dispersion reference change)."], "states": {"about": "All of these are r²SCAN+rVV10's, unless a key names another method. An atom's number is its place in the cell, and a bonded neighbour is any atom within about 1.3 times the sum of the covalent radii, which at a saddle can be a mere contact. Energies count from the surface before the step, with any arriving gas far away. An imaginary wavenumber is from DFT's curvature along a direction that the optimiser's model gave, so its size is a lower limit. Stiff vibrations are the harmonic ones above 1300 cm⁻¹, of the atoms around the reacting bonds alone. A slab's gap and edges are those of the whole thin slab at its k-points, surface states and underside included, so they aren't the material's own. Where a molecule has no bound empty level, its LUMO is a state of its box. The dipole is the whole cell's, and is positive where its positive end is on top.", "in_order": [{"state": "the surface before the step", "is": "a minimum", "lengths_Å": {"W112–F116": 1.84}, "bonded_neighbours_Å": {"W112": "O105 1.83, F116 1.84, F114 1.84, F113 1.85, F117 1.86, F115 1.87", "F116": "W112 1.84"}, "bader_charges_e": {"W112": 3.46, "F116": -0.59}, "gap_eV": {"r²SCAN+rVV10": 3.39, "HSE06-D3(BJ)": 4.57}, "band_edges_from_the_vacuum_eV": {"r²SCAN+rVV10": {"highest_filled": -8.51, "lowest_empty": -5.12}, "HSE06-D3(BJ)": {"highest_filled": -9.4, "lowest_empty": -4.84}}, "dipole_e_Å": -0.3}, {"state": "the arriving gas", "is": "a molecule of AlC₆H₁₅", "lengths_Å": {"C120–Al118": 1.96}, "stiff_vibrations_per_cm": [1431, 2979, 3008], "bonded_neighbours_Å": {"Al118": "C127 1.96, C120 1.96, C134 1.96", "C120": "H124 1.10, H125 1.10, C119 1.53, Al118 1.96"}, "bader_charges_e": {"Al118": 2.32, "C120": -0.7}, "homo_lumo_gap_eV": {"r²SCAN+rVV10": 5.07, "HSE06-D3(BJ)": 5.74}}, {"state": "the adsorbed complex", "is": "a minimum off the path, the lowest that was found with the gas whole, which may lie at another site", "energy_eV": -1.27, "lengths_Å": {"C120–Al118": 1.98, "Al118–O106": 2.0, "Al118–Si82": 3.34}, "stiff_vibrations_per_cm": [1437, 2985, 3016], "bonded_neighbours_Å": {"Si82": "O86 1.60, O80 1.60, O58 1.61, O106 1.66", "O106": "H109 0.97, Si82 1.66, Al118 2.00", "Al118": "C120 1.98, C127 1.98, C134 1.99, O106 2.00", "C120": "H124 1.10, H125 1.10, C119 1.54, Al118 1.98"}, "bader_charges_e": {"Si82": 3.36, "O106": -1.52, "Al118": 2.39, "C120": -0.66, "sum over the atoms from the gas": 0.07}, "gap_eV": {"r²SCAN+rVV10": 0.54, "HSE06-D3(BJ)": 1.41}, "dipole_e_Å": -0.5, "other_bonds_since_the_reactants": "O106–Al118 formed"}, {"state": "the path's start", "is": "a minimum", "energy_eV": -1.21, "lengths_Å": {"W112–C120": 4.13, "Al118–F116": 4.18, "C120–Al118": 1.98, "W112–F116": 1.84}, "other_bonds_since_the_reactants": "O107–Al118 formed"}, {"state": "the saddle", "is": "a saddle", "energy_eV": -0.82, "lengths_Å": {"W112–C120": 2.65, "Al118–F116": 3.47, "C120–Al118": 2.14, "W112–F116": 1.93}, "angles_deg": {"Al118–C120–W112": 137, "F116–W112–C120": 67, "C120–Al118–F116": 48, "W112–F116–Al118": 108}, "imaginary_wavenumber_per_cm": 188, "stiff_vibrations_per_cm": [1411, 3076, 3214], "bonded_neighbours_Å": {"W112": "F113 1.85, F114 1.87, F115 1.89, F116 1.93, F117 1.93, O105 1.85, C120 2.65", "F116": "W112 1.93", "Al118": "C127 1.96, C134 1.96, C120 2.14, O107 1.97", "C120": "H124 1.08, H125 1.09, C119 1.51, Al118 2.14, W112 2.65"}, "bader_charges_e": {"W112": 3.29, "F116": -0.68, "Al118": 2.37, "C120": -0.65}, "gap_eV": {"r²SCAN+rVV10": 1.77, "HSE06-D3(BJ)": 2.63}, "dipole_e_Å": -0.47, "other_bonds_since_the_reactants": "O107–Al118 formed"}, {"state": "intermediate 1", "is": "a minimum", "energy_eV": -1.03, "lengths_Å": {"W112–C120": 2.26, "Al118–F116": 3.18, "C120–Al118": 2.54, "W112–F116": 1.97}, "other_bonds_since_the_reactants": "O107–Al118 formed"}, {"state": "the path's end", "is": "a minimum", "energy_eV": -2.14, "lengths_Å": {"W112–C120": 2.17, "Al118–F116": 1.78, "C120–Al118": 3.7, "W112–F116": 2.19}, "stiff_vibrations_per_cm": [1440, 3024, 3131], "bonded_neighbours_Å": {"W112": "F113 1.85, F114 1.86, F115 1.91, F117 1.94, F116 2.19, O105 1.88, C120 2.17", "F116": "Al118 1.78, W112 2.19", "Al118": "F116 1.78, C134 1.95, C127 1.95, O107 1.95", "C120": "H124 1.09, H125 1.10, C119 1.52, W112 2.17"}, "bader_charges_e": {"W112": 3.16, "F116": -0.84, "Al118": 2.44, "C120": -0.26}, "gap_eV": {"r²SCAN+rVV10": 1.81, "HSE06-D3(BJ)": 2.79}, "dipole_e_Å": -0.42, "other_bonds_since_the_reactants": "O107–Al118 formed"}, {"state": "the surface after the step", "is": "a minimum", "lengths_Å": {"W112–C120": 2.11}, "stiff_vibrations_per_cm": [1435, 3062, 3123], "bonded_neighbours_Å": {"W112": "O105 1.83, F114 1.85, F113 1.87, F115 1.87, F117 1.93, C120 2.11", "C120": "H124 1.09, H125 1.09, C119 1.54, W112 2.11"}, "bader_charges_e": {"W112": 3.15, "C120": -0.32}, "gap_eV": {"r²SCAN+rVV10": 3.0, "HSE06-D3(BJ)": 4.03}, "band_edges_from_the_vacuum_eV": {"r²SCAN+rVV10": {"highest_filled": -7.71, "lowest_empty": -4.71}, "HSE06-D3(BJ)": {"highest_filled": -8.43, "lowest_empty": -4.4}}, "dipole_e_Å": -0.08}, {"state": "the leaving gas", "is": "a molecule of AlC₄H₁₀F", "lengths_Å": {"Al118–F116": 1.66}, "bonded_neighbours_Å": {"F116": "Al118 1.66", "Al118": "F116 1.66, C134 1.95, C127 1.95"}, "bader_charges_e": {"F116": -0.89, "Al118": 2.39}, "homo_lumo_gap_eV": {"r²SCAN+rVV10": 5.51, "HSE06-D3(BJ)": 6.03}}]}, "structures": {"about": "Positions in Å of the reacting groups and the atoms that hold them, with the vacuum along +z. The slab is periodic in its plane, so two bonded atoms may be printed a cell apart. The minima and saddles are r²SCAN+rVV10's.", "the path's start": "O105 4.99 11.67 14.31; O107 8.91 8.43 14.32; W112 4.22 11.38 15.95; F113 3.25 11.16 17.51; F114 5.26 12.65 16.77; F115 2.93 12.65 15.52; F116 5.43 10.11 16.51; F117 3.23 9.96 15.24; Al118 9.52 9.42 15.99; C119 8.98 12.29 15.35; C120 8.33 11.01 15.89; H121 8.28 13.13 15.29; H122 9.82 12.61 15.98; H123 9.38 12.13 14.35; H124 7.48 10.74 15.25; H125 7.90 11.19 16.88; C126 12.29 8.64 15.15; C127 11.45 9.80 15.69; H128 12.01 8.39 14.13; H129 13.38 8.82 15.14; H130 12.16 7.73 15.75; H131 11.85 10.13 16.66; H132 11.52 10.68 15.03; C133 9.11 6.53 16.72; C134 9.11 7.96 17.27; H135 8.27 6.35 16.03; H136 10.04 6.31 16.17; H137 9.02 5.77 17.49; H138 9.84 8.03 18.08; H139 8.14 8.15 17.76", "the saddle": "O105 4.90 11.63 14.14; O107 8.57 8.58 14.29; W112 4.68 11.42 15.97; F113 4.67 11.13 17.80; F114 5.53 13.03 16.37; F115 3.28 12.68 15.98; F116 5.23 9.58 15.88; F117 3.07 10.39 15.69; Al118 8.70 9.48 16.03; C119 8.08 12.37 15.59; C120 7.31 11.10 15.85; H121 7.44 13.25 15.50; H122 8.80 12.57 16.39; H123 8.65 12.28 14.66; H124 6.91 10.55 15.01; H125 7.00 10.84 16.86; C126 11.56 9.02 15.75; C127 10.55 10.13 16.06; H128 11.45 8.64 14.72; H129 12.60 9.36 15.85; H130 11.44 8.16 16.41; H131 10.75 10.54 17.06; H132 10.70 10.97 15.37; C133 7.91 6.67 16.58; C134 8.02 8.07 17.21; H135 7.17 6.64 15.76; H136 8.86 6.33 16.18; H137 7.58 5.91 17.29; H138 8.68 8.01 18.08; H139 7.04 8.35 17.62", "the path's end": "O105 4.81 11.73 14.27; O107 8.40 8.58 14.24; W112 4.87 11.29 16.09; F113 5.55 10.41 17.57; F114 4.34 12.50 17.40; F115 2.97 11.41 15.89; F116 6.72 10.34 15.41; F117 4.47 9.48 15.53; Al118 8.28 9.63 15.88; C119 5.88 14.23 15.91; C120 6.41 12.82 16.05; H121 5.35 14.57 16.80; H122 6.71 14.92 15.72; H123 5.20 14.34 15.06; H124 7.10 12.58 15.25; H125 6.92 12.69 17.01; C126 11.10 10.54 15.93; C127 9.65 11.03 15.81; H128 11.36 9.85 15.13; H129 11.82 11.36 15.89; H130 11.27 10.02 16.87; H131 9.44 11.73 16.63; H132 9.53 11.63 14.90; C133 6.99 7.21 16.96; C134 8.06 8.27 17.26; H135 6.01 7.66 16.83; H136 7.21 6.64 16.05; H137 6.90 6.48 17.77; H138 9.03 7.78 17.42; H139 7.83 8.77 18.21"}, "run_times": ["search for the lowest product with the learned potential PET-MAD and D3(BJ), 2 runs (119 to 139 atoms): 381 to 513 s each on 16 vCPUs (AMD EPYC, Intel Xeon).", "first guesses at the step's saddles with the learned potential PET-MAD and D3(BJ), 2 runs (119 to 139 atoms): 265 to 714 s each on 16 vCPUs (AMD EPYC, Intel Xeon).", "relaxations with a learned potential, and not DFT, 3 runs (117 to 139 atoms): 29 to 55 s each on one shared H100.", "checks of the proposed structures with the learned potential PET-MAD and D3(BJ), 3 runs (119 to 139 atoms): 38 to 343 s each on 8 vCPUs (AMD EPYC, Intel Xeon).", "r²SCAN+rVV10 relaxation in our DFT code, with the learned potential PET-MAD choosing the steps, 17 runs (112 to 139 atoms): 35 to 205 s each on 16 vCPUs (AMD EPYC, Intel Xeon).", "r²SCAN+rVV10 single point in our DFT code, with a search for lower electronic states, 21 runs (112 to 139 atoms): 46 to 455 s each on 16 vCPUs (AMD EPYC, AMD EPYC 9755, Intel Xeon, Intel Xeon Platinum 8488C).", "r²SCAN+rVV10 relaxation of a molecule in our DFT code, with the learned potential PET-MAD choosing the steps, 3 runs (7 to 22 atoms): 19 to 95 s each on 8 vCPUs (AMD EPYC, Intel Xeon).", "r²SCAN+rVV10 single point of a molecule in our DFT code, with a search for lower electronic states, 3 runs (7 to 22 atoms): 31 to 87 s each on 8 vCPUs (AMD EPYC, Intel Xeon).", "search for the step's paths with the learned potential PET-MAD and D3(BJ) (139 atoms): 6,556 s on 16 vCPUs (Intel Xeon).", "searches for saddles and their ends with a learned potential, and not DFT, 3 runs (139 atoms): 27 to 472 s each on one shared H100.", "turning groups about their bonds, with no energies: 4 s on 4 vCPUs (AMD EPYC).", "r²SCAN+rVV10 search for saddles and their ends in our DFT code, with the learned potential PET-MAD choosing the steps (139 atoms): 3,321 s on 16 vCPUs (AMD EPYC).", "rev-vdW-DF2 single point in our DFT code, with a search for lower electronic states, 2 runs (117 to 123 atoms): 36 to 49 s each on 16 vCPUs (AMD EPYC).", "RPBE single point in our DFT code, with a search for lower electronic states, 2 runs (117 to 123 atoms): 48 to 98 s each on 16 vCPUs (AMD EPYC, Intel Xeon).", "HSE06-D3(BJ) single point in our DFT code, with a search for lower electronic states, 2 runs (117 to 123 atoms): 16 to 23 s each on one H100.", "ωB97M-V single point in our DFT code, with a search for lower electronic states (123 atoms): 33 s on one H100.", "rev-vdW-DF2 single point of a molecule in our DFT code, with a search for lower electronic states, 2 runs (16 to 22 atoms): 32 to 57 s each on 8 vCPUs (AMD EPYC, Intel Xeon).", "RPBE single point of a molecule in our DFT code, with a search for lower electronic states, 2 runs (16 to 22 atoms): 20 to 37 s each on 8 vCPUs (AMD EPYC, Intel Xeon).", "HSE06-D3(BJ) single point of a molecule in our DFT code, with a search for lower electronic states (22 atoms): 46 s on 16 vCPUs (Intel Xeon 6975P-C).", "HSE06-D3(BJ) single point of a molecule in our DFT code, with a search for lower electronic states (16 atoms): 101 s on 8 vCPUs (Intel Xeon).", "rev-vdW-DF2 single points on 4 structures in our DFT code, with a search for lower electronic states (139 atoms): 325 s on 16 vCPUs (AMD EPYC).", "RPBE single points on 4 structures in our DFT code, with a search for lower electronic states (139 atoms): 385 s on 16 vCPUs (Intel Xeon).", "HSE06-D3(BJ) single points on 4 structures in our DFT code, with a search for lower electronic states (139 atoms): 136 s on one H100.", "r²SCAN+rVV10 force constants by finite differences in our DFT code, 5 runs (117 to 139 atoms): 477 to 1,995 s each on 16 vCPUs (AMD EPYC, Intel Xeon).", "r²SCAN+rVV10 force constants by finite differences in our DFT code, 2 runs (16 to 22 atoms): 300 to 354 s each on 8 vCPUs (AMD EPYC, Intel Xeon).", "single points of a molecule or a capped cluster in HSE06-D3(BJ), ωB97M-V, r²SCAN+rVV10, in a triple-zeta basis, in our DFT code, 4 runs (16 to 26 atoms): 13 to 57 s each on 8 vCPUs (AMD EPYC, Intel Xeon).", "single points of a molecule or a capped cluster in HSE06-D3(BJ), ωB97M-V, r²SCAN+rVV10, in a triple-zeta basis, in our DFT code, 3 runs (42 atoms): 60 to 132 s each on 16 vCPUs (AMD EPYC, Intel Xeon)."]}